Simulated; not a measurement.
{"property": "capture of carriers at a defect's level", "host": "α-Al₂O₃", "formula": "Al2O3", "space_group": "R-3c", "defect": "La on a site of Al next to La on a site of Al", "symbol": "La_Al–La_Al", "level": "(+2/+1)", "series": ["Capture at the levels of La_Al–La_Al in α-Al₂O₃", "Capture at the (+2/+1) level of La_Al in α-Al₂O₃, alone and with a neighbouring defect"], "method": "Every value is calculated by DFT, and not measured, in our plane-wave PAW DFT code. Each is under its method's name: the screened hybrid HSE06; DD-r²SCAN, which is r²SCAN with a share of 1/ε∞ = 0.322 of unscreened exact exchange; the middle-range hybrid HISS; or plain r²SCAN, whose gap is too narrow. The cell has 190 sites, on r²SCAN's lattice, with one mean-value k-point and smooth cutoffs centred on 510 eV (HSE06 and HISS) and 540 eV (DD-r²SCAN and r²SCAN). Each charge's start came from a search of many sites, shapes and spins in r²SCAN and HSE06, on an earlier build. HSE06 relaxed those starts. To find two states that a downhill path joins, one charge's structure is then given the other charge and relaxed. Each method relaxed both states at those spins, and followed each along the line through the minima, with closed shells kept unpolarised. Lower electronic states were searched for at both minima's structures, and not at the other points. The points take a looser SCF tolerance than the default, which moved a test's energy by under 0.2 meV. Where the carrier leaves its orbital on the defect, the difference of the two curves is extended as a straight line. Levels have Kumagai and Oba's correction (Phys. Rev. B 89, 195205), and count from that method's own band edges. The ions beyond the cell are added, as a second vibration that a point charge displaces, to the relaxation energies, Huang–Rhys factors, light, barriers and cross-sections. Cross-sections follow Alkauskas, Yan and Van de Walle (Phys. Rev. B 90, 075202), on each method's anharmonic curves. All take HSE06's electron–phonon coupling with the bands within 26 meV of the edge, uncorrected for the cell's charge, and a point charge's Sommerfeld factor at HSE06's harmonic mean mass. That analysis is by our own code. There is no spin–orbit coupling, dispersion term, vibrational entropy or narrowing of the gap by vibrations.", "lab_check": {"result": "This kind missed most of the marks that were set before it was compared with measurements. Only its levels passed. The figures are HSE06's, mostly for Si, Ge and GaN, and no gate oxide or silicon nitride was checked.", "levels": "Passed in HSE06 and DD-r²SCAN, and missed in the other two. 55 of 57 were found, and missed by 0.13 eV on average (10% of the gap), and by up to 0.67. DD-r²SCAN's missed by 0.13, HISS's by 0.18 and r²SCAN's by 0.28. Differences within a host missed by 0.14 eV, which is 90% of their mean size, though those over 0.2 eV had the right sign in 93% of pairs. The only three in oxides (Ga₂O₃ and ZnO) were all about 0.4 eV too shallow (34 to 71% of their depth). HSE06's gaps of GaN and AlN are 8% too narrow, and the other hybrids' 5 to 16% too wide. Oxides' gaps may be further off.", "relaxation_energies": "Missed. 20 were too large by 0.17 eV on average (53% of the measured mean), as an offset and not a factor, and the other hybrids' were larger still. In GaN about 0.07 eV of that comes from how the measured ones are defined. Changes within a host were good to 28%, and those over 0.1 eV had the right sign in 96% of pairs. Ten phonon energies were 37% too low, largely as they leave out the ions beyond the cell.", "light": "Missed. All 16 energies were too low, by 0.45 eV on average (17%; DD-r²SCAN's missed by 12% and HISS's by 11%) and by up to 1.3 in ZnO, though changes over 0.2 eV within a host all had the right sign. Ten widths in GaN were within 11% on average, but their order was unreliable.", "cross_sections": "Missed badly. 30 of 44 got a value. The 16 that release under three times their relaxation energy were off by a median factor of 10, and by up to 10⁵. The other 14 were off by a median factor of about 6,000, and by up to 10¹⁰ or more, nearly all too low, as were all 7 at attractive centres.", "barriers": "Missed. The cross-sections' own had a value for only 11, which missed by 0.02 eV on average, or as much as their size. Of the 16 classical barriers on the curves, 8 were under 0.1 eV, and the rest were 0.12 to 2.3 eV. So a high barrier or a small cross-section here doesn't show that the real capture is slow."}, "known_error": "A random sample, of 69 levels of 25 defects, was repeated in HSE06 in a cell about twice as large, at one k-point. In gaps over 2 eV the levels moved by 0.3% of the gap on average, the relaxation energies by 1.5% of their mean and the barriers by 5% of theirs. In narrower gaps those were 1.3%, 7% and 27%, the last mostly in a few cases. Cross-sections typically moved under twofold, but at worst by over 10⁵ (in Ge). By the later, fuller set of those repeats, about one in nine distances between the minima, and one in seven Huang–Rhys factors, moved by 10% or more. Searching 26 crossings in all coordinates changed their barriers by about 20% of their mean, and lowered 5 by over 0.1 eV. In a small cell, VASP's HSE06 repeated 172 sums of the two relaxation energies to 0.3% of their mean in the wider gaps, and to 0.5% in the narrower. In one more it ended in another electronic state, and was 55% higher. A barrier that rests on an extended curve is rough. Searching 61 defects again, with three times the random moves, found a lower state at 7 of their 183 stable charges (4%).", "definitions": "Q is the mass-weighted distance along the straight line from the higher charge's minimum (x = 0) to the lower's (x = 1). A charge's relaxation energy is its energy at the other's structure above its own minimum. Its phonon energy is from the cell's curvature along Q about that minimum, and its Huang–Rhys factor counts the phonons in its relaxation. A barrier on the curves is the least classical energy at which the two states meet, with the carrier at its band's edge. Tunnelling or a crossing off the line can make a real activation energy far lower, and a repulsive centre's field adds to it. Marcus's is (released − λ)²/4λ, for the mean relaxation energy λ, where the two are within twofold. A capture is inverted if it releases more than the final charge's relaxation energy. Light's energies are vertical ones, between the level and that band's edge. They're given where they lie in the gap and both charges keep the carrier on the defect, and don't show that it glows. A width is at half height, for a Gaussian. It takes one vibration along the line for all those in the cell, and so is narrower than they would give wherever soft and stiff ones both take part. A cross-section is for direct capture by many phonons alone, into one final structure, and is the coefficient over √(3kT/m), with the density-of-states mass. It leaves out capture through excited or hydrogen-like states, other vibrations, Auger capture and light, so a real one can be far larger. The carrier is taken to be in its band, though many oxides trap holes by themselves. A host's atom between the sites, with an empty site beside it, has sometimes just swung aside by about 1 Å, with its bonds whole. A small v is a vacancy.", "notes_with_values_in_HSE06_unless_they_name_another_method": ["Some of these results are doubtful; see the notes after them."], "band_gap_eV": {"HSE06": 8.11, "DD-r²SCAN": 10.15, "HISS": 9.45, "r²SCAN": 7.15}, "level_above_valence_band_eV": {"HSE06": 0.5, "DD-r²SCAN": 1.52, "HISS": 0.97, "r²SCAN": -0.08}, "distance_between_the_minima_u½Å": {"HSE06": 2.13, "DD-r²SCAN": 2.37, "HISS": 2.34, "r²SCAN": 0.89}, "longest_move_of_an_atom_Å": {"HSE06": 0.2, "DD-r²SCAN": 0.23, "HISS": 0.22, "r²SCAN": 0.04}, "part_of_each_relaxation_energy_from_ions_beyond_the_cell_eV": 0.39, "states": [{"charge": 2, "net_spin_μB": 2, "structure_in_HSE06": "One La lies 0.53 Å from a 6-fold site of Al, with 10 O at 2.15 to 3.00 Å. One La lies 0.67 Å from a 6-fold site of Al, with 10 O at 2.11 to 3.06 Å. Those two atoms are 3.55 Å apart.", "relaxation_energy_eV": {"HSE06": 0.96, "DD-r²SCAN": 1.43, "HISS": 1.38, "r²SCAN": 0.51}, "phonon_energy_meV": {"HSE06": 43, "DD-r²SCAN": 46, "HISS": 46, "r²SCAN": 36}, "Huang_Rhys_factor": {"HSE06": 17.0, "DD-r²SCAN": 26.0, "HISS": 25.0, "r²SCAN": 6.9}}, {"charge": 1, "net_spin_μB": 1, "structure_in_HSE06": "One La lies 0.55 Å from a 6-fold site of Al, with 10 O at 2.15 to 3.00 Å. One La lies 0.67 Å from a 6-fold site of Al, with 10 O at 2.11 to 3.04 Å. Those two atoms are 3.53 Å apart.", "relaxation_energy_eV": {"HSE06": 1.49, "DD-r²SCAN": 1.95, "HISS": 1.93, "r²SCAN": 0.54}, "phonon_energy_meV": {"HSE06": 52, "DD-r²SCAN": 52, "HISS": 53, "r²SCAN": 39}, "Huang_Rhys_factor": {"HSE06": 25.0, "DD-r²SCAN": 33.0, "HISS": 33.0, "r²SCAN": 7.3}}], "electron_capture": {"reaction": "La_Al–La_Al(+2) + e⁻ → La_Al–La_Al(+1)", "centre": "attractive", "energy_released_eV": {"HSE06": 7.61, "DD-r²SCAN": 8.63, "HISS": 8.48, "r²SCAN": 7.23}, "barrier_rests_on_an_extended_curve_in": "HSE06, DD-r²SCAN, HISS and r²SCAN", "barrier_on_the_curves_eV": {"HSE06": "over 2.5", "DD-r²SCAN": "over 2.5", "HISS": "over 2.5", "r²SCAN": "over 2.5"}, "Marcus's_barrier_eV": {"HSE06": "over 2.5", "DD-r²SCAN": "over 2.5", "HISS": "over 2.5", "r²SCAN": "over 2.5"}, "emitted_light_eV": {"HSE06": 6.12, "DD-r²SCAN": 6.68, "HISS": 6.55, "r²SCAN": 6.7}, "its_width_at_0_K_eV": {"DD-r²SCAN": 0.78, "HISS": 0.74, "r²SCAN": 0.52}, "absorbed_light_that_frees_the_carrier_eV": {"DD-r²SCAN": 10.06}, "doubts_on_the_cross_section": "In HSE06 the capture releases over three times its relaxation energy, where one vibration gives far too little, and other routes usually take over. The coupling was taken at a minimum beyond the stretch over which the curves follow one orbital, so it may be another orbital's. An attractive centre often captures much faster through its hydrogen-like states.", "direct_multiphonon_cross_section_at_300_K_cm²": {"HSE06": "under 1e-24", "DD-r²SCAN": "under 1e-24", "HISS": "under 1e-24", "r²SCAN": "under 1e-24"}, "in_HSE06": {"coupling_eV_per_u½Å": 0.015, "coupling_taken_at": "La_Al–La_Al(+2)", "Sommerfeld_factor_at_300_K": 20.0}}, "hole_capture": {"reaction": "La_Al–La_Al(+1) + h⁺ → La_Al–La_Al(+2)", "centre": "repulsive", "energy_released_eV": {"HSE06": 0.5, "DD-r²SCAN": 1.52, "HISS": 0.97, "r²SCAN": -0.08}, "barrier_rests_on_an_extended_curve_in": "HSE06, DD-r²SCAN and HISS", "barrier_on_the_curves_eV": {"DD-r²SCAN": 0.0, "HISS": 0.07}, "Marcus's_barrier_eV": {"HSE06": 0.11, "DD-r²SCAN": 0.0, "HISS": 0.07, "r²SCAN": 0.17}, "emitted_light_eV": {"DD-r²SCAN": 0.09}, "absorbed_light_that_frees_the_carrier_eV": {"HSE06": 1.99, "DD-r²SCAN": 3.47, "HISS": 2.9, "r²SCAN": 0.45}, "doubts_on_the_cross_section": "The coupling along the line is very weak, as it is where symmetry forbids it, so other vibrations, or a band just past the edge, may carry the capture. The coupling was taken at a minimum beyond the stretch over which the curves follow one orbital, so it may be another orbital's.", "direct_multiphonon_cross_section_at_300_K_cm²": {"HSE06": 1.2e-23, "DD-r²SCAN": 1.4e-21, "HISS": 1.7e-22, "r²SCAN": "under 1e-24"}, "its_range_among_the_hybrids_in_decades": 2.1, "in_HSE06": {"coupling_eV_per_u½Å": 0.0003, "coupling_taken_at": "La_Al–La_Al(+2)", "Sommerfeld_factor_at_300_K": 0.0013, "coefficient_at_300_K_cm³_per_s": 9.5e-17, "cross_section_cm²": {"150 K": "under 1e-24", "450 K": 6.6e-23}, "its_activation_energy_near_300_K_eV": 0.11}}, "agreement_between_methods": {"the_level_lies": {"in the gap's lower half": "HSE06, DD-r²SCAN and HISS", "outside the gap": "r²SCAN"}, "the_lower_barrier_on_the_curves_is": {"the hole's": "HSE06, DD-r²SCAN, HISS and r²SCAN"}, "the_electron's_capture_is": {"inverted": "HSE06, DD-r²SCAN, HISS and r²SCAN"}, "the_hole's_capture_is": {"not inverted": "HSE06, HISS and r²SCAN", "inverted": "DD-r²SCAN"}, "range_of_λ_among_the_hybrids_as_percent_of_its_mean": 30}, "atoms_in_HSE06": {"orbital_that_takes_the_carrier": "By Löwdin's projections at x = 0.5 and one k-point, which can make like atoms differ, it has 40% on O11 (mostly p), 27% on O6 (mostly p) and 5% on La1 (mostly d), and 8% on the half of the atoms that is furthest from the defect.", "bonds_and_near_distances_that_change_most_Å_from_+2_to_+1": ["Al1–O11 2.296 → 1.997", "O6–O11 2.10 → 2.29", "O11–Al3 1.927 → 1.796", "Al1–O9 1.817 → 1.937", "O6–La1 2.252 → 2.151", "O12–Al2 1.883 → 1.982", "O10–La1 3.174 → 3.092"], "columns": "atom | place at x = 0, in Å from the defect's middle | move to x = 1, in Å | moments at x = 0 and 1, in μB | Bader charges likewise", "nearest_atoms": ["La1 | -0.02 1.35 1.15 | 0.08 -0.02 -0.02 | 0.06 0.04 | 2.14 2.12", "La2 | 0.02 -1.35 -1.15 | 0.00 -0.01 0.00 | 0.00 0.00 | 2.10 2.10", "O1 | -0.95 -3.21 -1.35 | -0.01 0.00 0.00 | 0.00 0.00 | -1.62 -1.62", "O2 | 1.13 3.12 0.81 | 0.01 0.03 0.00 | 0.00 0.00 | -1.62 -1.63", "O3 | 2.16 -1.24 -1.39 | 0.00 0.01 -0.01 | 0.00 0.00 | -1.63 -1.63", "O4 | -1.09 0.52 -1.20 | 0.00 -0.04 -0.05 | 0.01 0.00 | -1.62 -1.62", "O5 | 1.08 -0.55 0.86 | 0.03 -0.04 0.00 | 0.34 0.36 | -1.30 -1.28", "O6 | -2.22 1.68 0.79 | 0.16 -0.10 0.05 | 0.29 0.01 | -1.42 -1.62", "O7 | -0.69 0.07 3.09 | 0.01 -0.01 0.00 | 0.00 0.00 | -1.66 -1.67", "O8 | 0.78 -2.71 0.98 | 0.00 -0.01 0.00 | 0.50 0.46 | -1.25 -1.29", "O9 | -0.65 2.98 -1.29 | -0.04 0.00 0.03 | 0.00 0.00 | -1.72 -1.71", "O10 | 3.13 1.54 0.86 | -0.01 0.00 0.00 | 0.00 0.00 | -1.72 -1.72", "Al1 | -2.35 2.86 -0.64 | -0.12 -0.03 0.16 | 0.01 0.00 | 2.58 2.59", "O11 | -3.96 2.85 0.99 | 0.03 0.05 -0.12 | 0.54 0.00 | -1.22 -1.71", "Al2 | -4.80 1.36 1.76 | 0.04 0.10 -0.07 | 0.01 0.00 | 2.59 2.59", "Al3 | -4.78 4.23 -0.07 | -0.01 -0.02 0.06 | 0.01 0.00 | 2.59 2.59", "O12 | -5.47 0.14 3.03 | 0.00 0.03 -0.02 | 0.00 0.00 | -1.72 -1.72"]}, "curves_in_HSE06": {"columns": "x | Q in u½Å | the cell's energy in eV above its own minimum, of La_Al–La_Al(+2) | of La_Al–La_Al(+1). Brackets mark a point that the curve leaves out, as one charge's electrons are changing their state there or before it, and a dash one that wasn't obtained.", "points": ["-1.54 | -3.27 | 2.603 | –", "-1.14 | -2.42 | 1.405 | –", "-0.76 | -1.61 | 0.608 | (1.938)", "-0.39 | -0.83 | 0.157 | (1.462)", "0.00 | 0.00 | 0.000 | (1.098)", "0.25 | 0.53 | 0.059 | 0.720", "0.50 | 1.06 | 0.220 | 0.340", "0.75 | 1.59 | (0.425) | 0.088", "1.00 | 2.13 | (0.563) | 0.000", "1.32 | 2.80 | (0.739) | 0.154", "1.62 | 3.45 | (1.195) | 0.618", "1.92 | 4.08 | (1.987) | 1.422", "2.22 | 4.71 | (3.180) | 2.628"]}, "host_crystal": {"primitive_cell_Å": ["-4.7596 0.0000 0.0000", "2.3798 -4.1219 0.0000", "-2.3798 1.3740 4.3321"], "supercell_matrix": [[-2, -3, -1], [0, 2, -1], [3, 0, -1]], "nearest_image_Å": 12.7, "means_over_directions_in_r²SCAN": {"optical_permittivity": 3.1, "static_permittivity": 10.1, "mean_longitudinal_optical_phonon_meV": 108}, "masses_of_one_band_and_valley_in_HSE06": {"electron": {"density_of_states": 0.38, "harmonic_mean": 0.38}, "hole": {"density_of_states": 2.1, "harmonic_mean": 0.9}}}, "notes_on_the_results": {"notes_with_values_in_HSE06_unless_they_name_another_method": ["The search for starts, in HSE06 or r²SCAN, met a state well under its own lowest La_Al–La_Al(+2), at this charge or another, in which the host had rearranged further or another defect had formed. That state wasn't taken as a start.", "In HSE06, DD-r²SCAN and HISS the carrier changes its orbital on the defect between the minima. The curves keep to one orbital, so barriers beyond that change are less sure.", "In r²SCAN the level lies outside the gap, so one of the two charges would give up its carrier to a band."]}, "run_times": ["HSE06 relaxation and search for lower electronic states in our DFT code, 3 runs (190 atoms): 23 to 37 s each on one H100.", "HSE06 in our DFT code: both charges' relaxations, the points of both curves, and the searches for lower electronic states (190 atoms): 230 s on one H100.", "HSE06 relaxation of the perfect supercell, and band edges in the primitive cell, in our DFT code (190 atoms): 22 s on one H200.", "HSE06 electron–phonon couplings with the band edges in our DFT code (190 atoms): 140 s on one H100.", "DD-r²SCAN in our DFT code: both charges' relaxations, the points of both curves, and the searches for lower electronic states (190 atoms): 328 s on one H100.", "DD-r²SCAN relaxation of the perfect supercell, and band edges in the primitive cell, in our DFT code (190 atoms): 14 s on one H200.", "HISS in our DFT code: both charges' relaxations, the points of both curves, and the searches for lower electronic states (190 atoms): 287 s on one H100.", "HISS relaxation of the perfect supercell, and band edges in the primitive cell, in our DFT code (190 atoms): 28 s on one H200.", "r²SCAN in our DFT code: both charges' relaxations, the points of both curves, and the searches for lower electronic states (190 atoms): 1,050 s on 32 vCPUs (AMD EPYC 9755).", "r²SCAN relaxation of the perfect supercell, and band edges in the primitive cell, in our DFT code (190 atoms): 12 s on 32 vCPUs (AMD EPYC)."]}